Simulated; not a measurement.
{"formula": "Pa2MgSb2N2", "space_group": "C2/m", "property": "Bader charges", "method": {"name": "r²SCAN, with Bader's analysis of the density", "program": "our DFT code", "known_error": "In our tests on over 100 crystals, our DFT code's and VASP's mean charges of an element differed by 0.01 e in the median, and by about 0.3 e at most, in perchlorates, where our DFT code's match a calculation with all the electrons."}, "notes": ["A Bader charge is not an oxidation state: in a salt it's usually smaller, and in an alloy it also counts how the atoms share the space.", "Our own script averages the atoms' charges, and gives any maximum of the density on a bond between two like atoms of a non-metal or metalloid to those atoms.", "The values leave out spin–orbit coupling.", "The remaining notes are on the crystal's structure and ground state.", "Few compounds of Pa have been made, so a missing competing phase is likelier than usual.", "The ground state's two gaps alone don't show whether spin–orbit coupling has inverted the bands."], "caution": "The crystal's structure or ground state is in some doubt; see the notes after the results.", "values": {"mean_charges_e": {"Pa": 2.18, "Mg": 1.67, "Sb": -1.34, "N": -1.68}, "mean_basin_volumes_Å3": {"Pa": 19.5, "Mg": 5.7, "Sb": 35.2, "N": 13.5}}, "structure": {"cell": {"a": 11.583, "b": 3.939, "c": 7.416, "beta": 122.72}, "sites": [["Pa", "4i", 0.1946, 0, 0.7683], ["Mg", "2a", 0, 0, 0], ["Sb", "4i", 0.4305, 0, 0.6561], ["N", "4i", 0.2074, 0, 0.08]], "relaxed_in": "r²SCAN", "starting_structure": "a calculated one from the Alexandria database"}, "ground_state": {"method": "r²SCAN", "program": "our DFT code", "energy_above_hull_meV_per_atom": 39, "magnetic_order": "none"}, "notes_on_the_results": {"notes": ["The remaining notes are on the crystal's structure and ground state.", "In r²SCAN, a gap as narrow as this crystal's is often half the real one, or less."]}, "run_times": {"this_property": ["Our DFT code, r²SCAN single point with Bader charges (7 atoms, 288 k-points): 24 s on 4 vCPUs (AMD EPYC)."]}}